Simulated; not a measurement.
{"formula": "V2MoO8", "space_group": "Cmm2", "property": "phonon spectrum", "method": {"name": "harmonic phonons by finite displacements in r²SCAN+rVV10", "program": "Our DFT code for the forces and phonopy 4.13 for the interpolation, with our own scripts for the force constants and sums", "known_error": "In our tests of r²SCAN, 11 of 136 crystals with a measured structure had an imaginary mode, and in 7 crystals whose lowest mode was at 20i to 73i cm⁻¹, VASP's lay within 9 cm⁻¹ of it."}, "notes": ["The force constants are from frozen waves at 13 distinct wavevectors, on a superlattice that is at least 10 Å across.", "The LO–TO splitting is from Born charges and ε∞ found by perturbation theory in our DFT code with r²SCAN.", "The optical frequencies at Γ are without the shift of the longitudinal modes.", "The zone's boundary is listed only where a wave doubles the cell.", "The dispersion's lines are in the reciprocal axes of the conventional cell, and run from Γ up to the wave that doubles the primitive cell. A point with * is interpolated, which is least sure for the lowest branches, and can make a real mode imaginary. At ζ = 0 the longitudinal modes have their shift for that direction. A mode with * that lies below the lowest calculated one may be the interpolation's own error.", "A negative frequency is an imaginary one.", "Wavevectors q are in the reciprocal axes of the conventional cell. After ≡ comes the shortest equivalent one.", "The remaining notes are on the crystal's structure and ground state.", "A real form can lie above another if it is made at high pressure or temperature. DFT can also misrank two forms, as r²SCAN puts rutile above anatase, and hcp Co above bcc.", "The gap in r²SCAN+rVV10 is typically 20 to 30% too narrow, by our tests."], "caution": "Some of these results are doubtful; see the notes after them.", "structure": {"cell": {"a": 3.641, "b": 19.144, "c": 4.062}, "sites": [["V", "4e", 0, 0.1878, 0], ["Mo", "2a", 0, 0, 0.0238], ["O", "2a", 0, 0, 0.6062], ["O", "2b", 0, 0.5, 0.1215], ["O", "4e", 0, 0.0978, 0.0993], ["O", "4e", 0, 0.1869, 0.6101], ["O", "4e", 0, 0.291, 0.0839]], "relaxed_in": "r²SCAN+rVV10", "starting_structure": "a calculated one from the Materials Project"}, "values": {"has_imaginary_modes": true, "most_imaginary_frequency_cm-1": -144, "most_imaginary_at": "q = (0, 0, 1/2)", "highest_frequency_cm-1": 1088, "optical_frequencies_at_gamma_cm-1": [-139, 91, 115, 131, 138, 149, 212, 213, 268, 270, 272, 277, 298, 325, 331, 345, 374, 385, 417, 419, 429, 494, 531, 569, 655, 713, 910, 960, 978, 991], "highest_longitudinal_frequency_at_gamma_cm-1": 1070, "frequencies_at_zone_boundary_cm-1": {"q = (0, 0, 1/2)": [-144, 39, 76, 82, 123, 128, 148, 155, 156, 168, 190, 287, 289, 291, 292, 296, 330, 339, 341, 393, 399, 410, 418, 431, 490, 501, 554, 646, 669, 844, 1046, 1051, 1088], "q = (1, 0, 1/2) ≡ (0, 1, 1/2)": [-134, 64, 101, 104, 117, 133, 156, 158, 166, 174, 278, 279, 291, 291, 294, 294, 311, 329, 348, 397, 401, 414, 417, 452, 488, 505, 554, 646, 740, 813, 1042, 1056, 1086], "q = (1, 0, 0) ≡ (0, 1, 0)": [-127, 53, 54, 60, 97, 134, 138, 149, 167, 204, 263, 268, 269, 282, 282, 316, 333, 348, 357, 378, 396, 420, 426, 463, 509, 569, 597, 655, 910, 951, 961, 981, 991], "q = (1/2, 1/2, 1/2)": [-93, 56, 65, 88, 99, 112, 127, 184, 190, 216, 225, 290, 326, 354, 364, 385, 392, 393, 414, 415, 419, 424, 469, 478, 480, 510, 556, 761, 771, 911, 1054, 1054, 1056], "q = (1/2, 1/2, 0)": [66, 83, 111, 148, 170, 200, 203, 209, 213, 222, 235, 267, 317, 330, 358, 358, 368, 371, 377, 395, 429, 438, 485, 495, 500, 526, 567, 801, 811, 905, 981, 981, 1016]}, "dispersion_cm-1": {"(ζ, 0, 0)": {"ζ = 0": [-37, 0, 0, 0, 91, 131, 138, 149, 188, 212, 213, 269, 272, 277, 298, 325, 331, 345, 347, 374, 385, 419, 429, 494, 496, 531, 655, 713, 892, 910, 960, 978, 991], "ζ = 1/2": [65, 84, 110, 148, 170, 200, 203, 206, 213, 229, 233, 265, 317, 330, 356, 361, 361, 373, 377, 401, 416, 448, 482, 498, 499, 526, 567, 801, 811, 905, 981, 981, 1016], "ζ = 1": [-127, 53, 54, 60, 97, 134, 138, 149, 167, 204, 263, 268, 269, 282, 282, 316, 333, 348, 357, 378, 396, 420, 426, 463, 509, 569, 597, 655, 910, 951, 961, 981, 991]}, "(0, ζ, 0)": {"ζ = 0": [-139, 0, 0, 0, 91, 115, 133, 149, 205, 212, 262, 268, 270, 272, 298, 325, 331, 338, 371, 374, 417, 419, 429, 442, 494, 569, 605, 655, 910, 954, 960, 981, 991], "ζ = 1/2": [-133, 29, 32, 77, 81, 108, 138, 149, 194, 208, 262, 268, 269, 275, 293, 320, 336, 339, 365, 377, 405, 419, 426, 457, 501, 569, 601, 655, 910, 952, 960, 981, 991], "ζ = 1": [-127, 53, 54, 60, 97, 134, 138, 149, 167, 204, 263, 268, 269, 282, 282, 316, 333, 348, 357, 378, 396, 420, 426, 463, 509, 569, 597, 655, 910, 951, 961, 981, 991]}, "(0, 0, ζ)": {"ζ = 0": [-139, 0, 0, 0, 91, 115, 131, 138, 149, 212, 213, 268, 270, 272, 277, 298, 325, 331, 345, 381, 385, 417, 426, 445, 499, 531, 569, 655, 713, 925, 968, 978, 1070], "ζ = 1/4*": [-147, 45, 49, 77, 90, 110, 139, 141, 151, 181, 188, 275, 280, 280, 281, 297, 333, 335, 343, 388, 397, 408, 424, 434, 495, 516, 563, 650, 686, 873, 1019, 1021, 1082], "ζ = 7/24*": [-148, 53, 54, 71, 103, 122, 138, 143, 152, 175, 184, 278, 282, 282, 283, 297, 332, 336, 343, 390, 400, 405, 423, 433, 494, 512, 561, 649, 681, 864, 1028, 1030, 1084], "ζ = 1/2": [-144, 39, 76, 82, 123, 128, 148, 155, 156, 168, 190, 287, 289, 291, 292, 296, 330, 339, 341, 393, 399, 410, 418, 431, 490, 501, 554, 646, 669, 844, 1046, 1051, 1088]}}, "density_of_states": {"bin_width_cm-1": 100, "percent_of_modes": [8, 18, 13, 20, 15, 6, 1, 4, 2, 3, 7], "percent_imaginary": 0.9}, "mean_frequency_cm-1": null, "zero_point_energy_meV_per_atom": null, "vibrational_entropy_J_per_K_mol_atoms": null, "isochoric_heat_capacity_J_per_K_mol_atoms": null}, "ground_state": {"method": "r²SCAN+rVV10", "program": "our DFT code", "energy_above_hull_meV_per_atom": 44, "magnetic_order": "none"}, "notes_on_the_results": {"notes": ["There are imaginary modes at 8 of the 13 wavevectors that were calculated. The lowest calculated mode is 144i cm⁻¹ at q = (0, 0, 1/2). It has 59% of its kinetic energy on Mo and 39% on O, and moves the atoms mostly along a. O moves furthest. So the crystal would distort at 0 K, unless zero-point motion prevents it. Heat can make such a structure stable, which harmonic phonons can't show.", "The sums over the modes don't count as values, since they need every mode to be real. With every imaginary mode, which is 0.9% of all, taken as a real one of the same size, the sums over the zone give a mean frequency of 407 cm⁻¹, a zero-point energy of 75.7 meV per atom, and at 298 K an entropy of 19.0 and a heat capacity of 18.0 J/(K·mol of atoms). The lowest gap in the spectrum runs from 954 to 960 cm⁻¹.", "The remaining notes are on the crystal's structure and ground state.", "Another structure of this formula, one from the Materials Project in space group Cm, lies 17 meV per atom below the crystal."]}, "run_times": {"this_property": ["Our DFT code, r²SCAN+rVV10 single point, 201 runs: from 11 s (11 atoms, 256 k-points) to 3.3 min (88 atoms, 32 k-points) on 16 vCPUs, summing to 3.2 h.", "Our DFT code, r²SCAN DFPT permittivity and Born charges with their ground state (11 atoms, 100 k-points, further k-points of its own for the field's response): 1.9 min on 4 vCPUs (Intel Xeon).", "phonopy, phonon spectrum and thermal properties from given force constants (11 atoms): 4 s on 4 vCPUs (AMD EPYC).", "phonopy, phonon density of states from given force constants (11 atoms): 2 s on 4 vCPUs (AMD EPYC).", "phonopy, phonon dispersion from given force constants (11 atoms): 2 s on 4 vCPUs (AMD EPYC).", "Together these used 51 vCPU-hours."]}}